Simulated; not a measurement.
{"formula": "Na2PbNpBr8", "space_group": "P2/m", "property": "magnetic ground state among collinear orders", "method": {"name": "r²SCAN+rVV10", "program": "dft", "known_error": "On compounds of Ce, Yb and the actinides in our tests, it told rightly whether a magnet has a net moment or is an antiferromagnet in 29 of 41, and gave moments to 30 of 43 that have no magnetic order."}, "notes": ["The moments are spins alone, and a site's is that within a sphere whose radius is about 0.4 of its atom's shortest bond.", "The values with spin–orbit coupling rest on a further run, with no atom moved and the spins started along c. All the others leave it out. A small change in an actinide's spin doesn't show that the coupling matters little.", "A partly filled 5f shell has several states in r²SCAN, and a calculation can end in one that is up to 0.1 eV per atom above the lowest, with another gap and another ranking of the magnetic orders.", "The moments on neptunium are the spins alone, without the orbital moment, which opposes the spin and is usually as large or larger. The real moments on neptunium, and their order, may be quite different, or they may vanish.", "r²SCAN puts the filled 5f levels of neptunium too high and the empty ones too low, so the real gap may be much wider than r²SCAN's, as it was by 1.5 to 2 eV in our tests of three dioxides."], "caution": "Some of these results are doubtful; see the notes after them.", "structure": {"cell": {"a": 6.511, "b": 8.746, "c": 6.987, "beta": 92.02}, "sites": [["Na", "2i", 0, 0.2427, 0], ["Pb", "1g", 0.5, 0, 0.5], ["Np", "1h", 0.5, 0.5, 0.5], ["Br", "2m", 0.2401, 0, 0.1535], ["Br", "2n", 0.2554, 0.5, 0.169], ["Br", "4o", 0.257, 0.2732, 0.6536]], "relaxed_in": "r²SCAN+rVV10", "starting_structure": "a calculated one from the Alexandria database"}, "values": {"magnetic_order": "antiferromagnetic", "kind_of_order_is_decided_in_this_method": false, "net_moment_μB_per_formula_unit": 0.0, "site_moments_μB": {"Np": [2.97, -2.97]}, "with_spin_orbit": {"sizes_of_spin_moments_μB": {"Np": 2.83}}, "without_it_on_the_same_k_points": {"sizes_of_spin_moments_μB": {"Np": 2.97}}, "list_of_orders": [{"order": "the ground state's order (spins opposed in all of the Np–Np pairs at 6.51 Å, none at 6.99 Å and all at 8.75 Å)", "energy_meV_per_magnetic_atom": -0.3}, {"order": "spins opposed in all of the Np–Np pairs at 6.51 Å, none at 6.99 Å and none at 8.75 Å", "energy_meV_per_magnetic_atom": -0.2}, {"order": "spins opposed in all of the Np–Np pairs at 6.51 Å, all at 6.99 Å and all at 8.75 Å", "energy_meV_per_magnetic_atom": -0.2}, {"order": "spins opposed in none of the Np–Np pairs at 6.51 Å, all at 6.99 Å and all at 8.75 Å", "energy_meV_per_magnetic_atom": -0.1}, {"order": "parallel spins", "energy_meV_per_magnetic_atom": 0}]}, "ground_state": {"method": "r²SCAN+rVV10", "program": "dft", "energy_above_hull_meV_per_atom": 51}, "notes_on_the_results": {"notes": ["By their coarse meshes of k-points, the list's energies can be several meV off.", "The lowest orders that were compared lie within 1 meV per magnetic atom of each other, so in this method the crystal would order only below about 10 K, if at all, unless other pairs of spins couple more strongly.", "The magnetic order is undecided, since the lowest states are too close to rank with confidence. One of them has a net moment of 3.0 μB per formula unit, and the values are for another. Spins are opposed in all of the Np–Np pairs at 6.51 Å and in none at 6.99 Å. The spins form alternating (110) layers, 5.2 Å apart. With its spins parallel, the net moment is 3.00 μB per formula unit, which counts the spin outside the spheres too.", "This is the lowest state found from nine collinear starts. The list's distances and energies, per Np, are from rougher runs with fewer k-points, on the structure relaxed from parallel spins. With the full k-points, and relaxed only where that promised a gain, this state lies 0.3 meV per Np below parallel spins. Relaxing this order promised next to no gain, so its structure is the one to which the parallel start relaxed. The list leaves out further states, from 0.0 up."]}}